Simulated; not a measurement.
{"formula": "PbEuZr2O6", "space_group": "Imm2", "property": "band gap", "method": {"name": "HSE06, without phonons or spin–orbit coupling", "program": "our DFT code", "known_error": "In our tests on three rock-salt chalcogenides of divalent europium, HSE06's gap was 1 to 1.5 eV narrower than the measured one, and we have no test on its other compounds."}, "notes": ["With divalent europium this gap depends on the code: VASP's is usually about 0.3 eV narrower than our DFT code's.", "Spin–orbit coupling, which is left out, may narrow this gap.", "In our tests on 186 insulators with lead, it took 0.3 eV off the gap in the median, and up to 1.4.", "HSE06 with spin–orbit coupling isn't set up here for magnets.", "Coordinates of k are in the reciprocal axes of the conventional cell.", "The remaining notes are on the crystal's structure and ground state.", "r²SCAN can make the volume of a compound of divalent Eu 5% too small.", "Going by its formulas, the lowest mixture of competing phases holds more trivalent Eu than the crystal does. r²SCAN binds that ion too weakly, and so puts the crystal too low against that mixture, by up to about 40 meV per atom.", "r²SCAN puts europium's filled 4f states too high, so the real gap may be much wider than r²SCAN's.", "r²SCAN can choose the wrong magnetic order, or give one to a crystal that really has none."], "values": {"band_gap_eV": 1.91, "gap_type": "direct", "valence_top_at": "zone-boundary point k = (0.5, 0.5, 0)", "conduction_bottom_at": "zone-boundary point k = (0.5, 0.5, 0)", "least_direct_gap_eV": 1.91, "band_gap_with_spin_orbit_eV": null}, "structure": {"cell": {"a": 5.831, "b": 8.163, "c": 5.869}, "sites": [["Pb", "2a", 0, 0, 0], ["Eu", "2b", 0, 0.5, 0.036], ["Zr", "4d", 0, 0.251, 0.5214], ["O", "2a", 0, 0, 0.448], ["O", "2b", 0, 0.5, 0.616], ["O", "8e", 0.248, 0.2991, 0.2708]], "relaxed_in": "r²SCAN", "starting_structure": "a calculated one, made by putting other elements into a structure from the Materials Project or the Crystallography Open Database and relaxing it with the learned potential PET-OMat"}, "ground_state": {"method": "r²SCAN", "program": "our DFT code", "energy_above_hull_meV_per_atom": 52, "band_gap_eV": 0.31, "band_gap_with_spin_orbit_eV": 0.0, "magnetic_order": "ferromagnetic"}, "notes_on_the_results": {"notes": ["Both edges belong to the majority spin."]}, "run_times": {"this_property": ["Our DFT code, HSE06 single point with band energies (10 atoms, 48 k-points, bands at 3 k-points, spin-polarised): 14 s on 16 vCPUs (AMD EPYC)."]}}